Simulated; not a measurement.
{"step": "SiH2I2* → SiHI2* + H*", "face": "NiSi(010)", "about": "Part of a network of reactions for the thermal atomic layer deposition of NiSi on itself. The slab was cut from the crystal at rev-vdW-DF2's lattice (a = 5.156, b = 3.364, c = 5.600 Å), and is 6.7 Å thick, with its lowest 40% of atoms held and Ni and Si outermost. In rev-vdW-DF2 its surface energy is 16% above that of the lowest face that was tried, (111), at chemical potentials midway between those of the film's equilibria with its two neighbouring solids. In rev-vdW-DF2's tests of this slab with Cl, CO and an adatom, a finer k-mesh than the energies' moved an energy of adsorption by up to 0.01 eV (0.9%), a wider cell (where the site was the same) by 0.05 eV (3.9%), and more held layers by 0.03 eV (2.3%), where the percentages are of those energies' mean size. Large adsorbates in the wide cell also shift the top atoms sideways, by up to 0.5 Å, which those tests don't cover. ", "method": "Plane-wave PAW DFT in our DFT code. rev-vdW-DF2 made the structures and vibrations, from starts that learned potentials proposed, and r²SCAN+rVV10, optB88-vdW and RPBE are single points on those structures. optB88-vdW is close kin to rev-vdW-DF2, so their agreement shows little, and RPBE has no dispersion, so it binds large fragments too weakly. A star marks what is adsorbed. Each fragment is alone in its cell on a clean face, where a film that grows is crowded and rough. Energies are electronic, with no zero-point energy unless they say so. The slab is Ni40Si40, with its lowest 32 atoms held, in a cell of 1.16 nm² by 25 Å, with a dipole correction. Its k-mesh is 2×2 shifted for structures and 3×3 shifted for energies, which are extrapolated from a Gaussian smearing of 0.2 eV. Each energy had a search for lower electronic states. rev-vdW-DF2's also tested for a magnet, and the other methods have spin only where it found one. Wavenumbers are with the slab held still, so by the reduced mass the stretch of a bond to one of its atoms is too low, by up to about half where that atom is much the lighter. Reactants and products are each at their lowest found, and apart, from runs that aren't among those timed here. For a metal complex that any cycle doses, a whole silane, H2, O2, O3 and N2O, that is only among the forms in which it lands from the gas. Free molecules and solids were relaxed in rev-vdW-DF2 too, in cells and meshes of their own, and each method has one cutoff for them and the slab. Atoms count as bonded within 1.22 times the sum of their covalent radii plus 0.1 Å, and hollows of different stacking aren't told apart.", "search": "The learned potential PET-MAD began 18 scans and 40 guesses with the bonds half made, and refined the lowest, which it also tried at 24 other places. Another learned potential climbed from 32 copies of the lowest tops. A second search began from a low pose of SiH2I2* that DFT had relaxed, and DFT also tried pulling that apart. DFT tried 4 of the lowest paths, and a lower one may exist. Moves between sites and conformers are taken to be faster than the step. One calculator jumped between all these structures, which is the likely cause of any warning on its trajectory's energy.", "known_errors": ["Against 15 barriers of small molecules on Ru, Rh, Ir and NiAl, derived from measurements (three are those of functionals that match molecular beams, one of them RPBE), the mean absolute error was 0.41 eV (46% of the mean size) in rev-vdW-DF2, 0.50 (55%) in r²SCAN+rVV10, 0.35 (39%) in optB88-vdW and 0.16 (18%) in RPBE. On average rev-vdW-DF2 put the 7 from the gas 0.56 eV (77%) too low, the 5 splittings on the surface 0.29 eV (31%) too low and the 3 recombinations 0.28 eV (22%) too high. In rev-vdW-DF2, 29 differences between them of over 0.2 eV (0.87 on average) were 58% off, and 86% had the right sign. So rev-vdW-DF2 missed our pass mark (0.2 eV and 25%, with differences under 50% off and 85% right in sign). RPBE met it. Trends between faces are barely tested. No measured case had a halogen, a precursor or a large ligand, or was on Mo or a silicide.", "A random 162 steps were searched again on PET-MAD alone, about three times as hard and from another seed. In rev-vdW-DF2 its top was over 0.1 eV lower (about 14% of a typical barrier) in 24, and that much higher in 11. Only 10 of the lower ones were converged saddles that lead to the products, and those were at most 0.5 eV lower.", "As a test of the program alone, VASP made r²SCAN+rVV10 single points on the same structures for 1099 steps of smaller fragments without spin. Its barriers differed from our DFT code's by a mean 0.004 eV (0.6% of their mean size), and by at most 0.03."], "outcome": "The top is a saddle that was converged on DFT's forces, with a negative curvature along its mode. DFT relaxations from its two sides gave the structures before and after it. Those could stop at 0.05 eV/Å, so either may be a shelf and no true minimum.", "top_above_the_reactants_eV": {"rev-vdW-DF2": 0.77, "r²SCAN+rVV10": 0.88, "optB88-vdW": 0.89, "RPBE": 0.64, "range": "0.25 eV, 31% of their mean size (0.12 eV without RPBE)"}, "top_above_the_free_molecule_eV": {"rev-vdW-DF2": -1.24, "r²SCAN+rVV10": -1.39, "optB88-vdW": -1.12, "RPBE": -0.14, "range": "1.25 eV, 129% of their mean size (0.27 eV without RPBE)", "signs": "agree"}, "reaction_energy_eV": {"rev-vdW-DF2": 0.01, "r²SCAN+rVV10": 0.06, "optB88-vdW": 0.07, "RPBE": 0.13, "range": "0.12 eV, of values near zero (0.06 eV without RPBE)", "signs": "too near zero to tell"}, "rates": {"about": "By transition-state theory, at kT/h over the highest in free energy of the top and the two sides, with no tunnelling, diffusion or count of equivalent paths. Where two fragments meet, a constant is per site, and is to be multiplied by both coverages. The adsorbate's atoms vibrate harmonically on a rigid slab, with imaginary modes and those under 50 cm⁻¹ raised to that, which understates the entropy of what is loosely bound.", "°C": [200, 300, 400], "forward": {"rev-vdW-DF2_zero_point_change_to_the_top_eV": -0.08, "rev-vdW-DF2_prefactor_over_the_top_at_300_°C_per_s": "4.3e+12", "log10_rate_constant_per_s": {"rev-vdW-DF2": [5.3, 6.6, 7.5], "r²SCAN+rVV10": [4.1, 5.6, 6.7], "optB88-vdW": [4.0, 5.6, 6.6], "RPBE": [6.7, 7.7, 8.5], "range": [2.7, 2.1, 1.9], "range_without_RPBE": [1.3, 1.0, 0.9]}}, "backward": {"rev-vdW-DF2_zero_point_change_to_the_top_eV": -0.06, "rev-vdW-DF2_prefactor_over_the_top_at_300_°C_per_s": "5.9e+12", "log10_rate_constant_per_s": {"rev-vdW-DF2": [5.2, 6.6, 7.5], "r²SCAN+rVV10": [4.6, 6.0, 7.1], "optB88-vdW": [4.7, 6.1, 7.1], "RPBE": [7.9, 8.8, 9.4], "range": [3.3, 2.8, 2.3], "range_without_RPBE": [0.6, 0.6, 0.4]}}, "from_the_gas": {"about": "Of an ideal gas that is trapped at every collision, and then either leaves or takes this step, on 15 sites a nm².", "collisions_per_site_and_s_at_10_Pa": [4800.0, 4400.0, 4000.0], "log10_chance_per_collision": {"rev-vdW-DF2": [0.0, 0.0, 0.0], "r²SCAN+rVV10": [0.0, 0.0, 0.0], "optB88-vdW": [0.0, 0.0, 0.0], "RPBE": [-2.5, -2.7, -2.8], "range": [2.5, 2.7, 2.8], "range_without_RPBE": [0.0, 0.0, 0.0]}}}, "in_rev-vdW-DF2": {"apart": {"SiH2I2*": "I to 1 Ni; Si to 1 Si; I to 1 Si", "H*": "H to 1 Si", "SiHI2*": "I to 2 Ni; Si to 2 Ni; I to 1 Si"}, "along_the_path": {"before": {"eV_against_the_top_on_the_structures_mesh": -0.06, "parting_Si2–H4_Å": 1.71, "bonded": "Si to 2 Ni; H to 1 Ni (×2); I to 1 Si"}, "top": {"eV_against_the_top_on_the_structures_mesh": 0.0, "parting_Si2–H4_Å": 2.09, "bonded": "Si to 2 Ni and 1 Si; H to 1 Ni (×2); I to 1 Si"}, "after": {"eV_against_the_top_on_the_structures_mesh": -0.17, "parting_Si2–H4_Å": 2.75, "bonded": "Si to 2 Ni and 1 Si; H to 1 Ni; H to 2 Ni; I to 1 Si"}}, "at_the_top": {"bonds_to_the_slab_Å": {"Si2–Ni(s)": [2.19, 2.35], "Si2–Si(s)": [2.92], "H3–Ni(s)": [1.69], "H4–Ni(s)": [1.54], "I5–Si(s)": [2.84]}, "own_bonds_Å": {"I1–Si2": 2.47, "Si2–H3": 1.62, "Si2–I5": 2.65}, "bader_charge_e": -0.1, "bader_charges_e": {"I1": -0.45, "Si2": 1.4, "H3": -0.53, "H4": -0.18, "I5": -0.34}, "work_function_eV": {"clean": 5.01, "with_it": 4.82}, "d_band_centre_of_the_bonded_atoms_when_clean_eV": -1.77, "largest_move_of_a_slab_atom_Å": 0.25, "wavenumbers_cm-1": "416i 26 30 36 56 72 102 229 256 413 444 528 1086 1518 1683", "structure_Å": "I1 0.00 0.00 3.95; Si2 -1.34 0.23 1.89; H3 -1.97 -1.26 1.75; H4 -0.59 2.08 1.27; I5 -3.61 1.42 2.59; Si(s) 0.76 -0.53 0.01; Ni(s) -1.51 -1.32 0.13; Ni(s) -0.86 1.23 0.01; Si(s) -3.04 2.12 -0.10"}}, "run_times": ["a search for a fragment's poses with the learned potential PET-MAD (85 atoms): 1,112 s on 16 vCPUs (Intel Xeon).", "a search for a step's saddles with the learned potential PET-MAD, 2 runs (85 atoms): 721 to 5,194 s each on 16 vCPUs (Intel Xeon).", "rev-vdW-DF2 search for a saddle and its ends in our DFT code, with the learned potential PET-MAD choosing the steps, 4 runs (85 atoms): 525 to 5,353 s each on 16 vCPUs (AMD EPYC, Intel Xeon).", "rev-vdW-DF2 relaxation of a slab in our DFT code (80 atoms): 40 s on 16 vCPUs (Intel Xeon).", "rev-vdW-DF2 single point on a slab in our DFT code, with a search for lower electronic states, 3 runs (80 to 85 atoms): 38 to 545 s each on 16 vCPUs (AMD EPYC, Intel Xeon).", "r²SCAN+rVV10 single point on a slab in our DFT code, with a search for lower electronic states, 2 runs (80 to 85 atoms): 233 to 477 s each on 16 vCPUs (Intel Xeon).", "optB88-vdW single point on a slab in our DFT code, with a search for lower electronic states, 2 runs (80 to 85 atoms): 35 to 107 s each on 16 vCPUs (AMD EPYC, Intel Xeon).", "RPBE single point on a slab in our DFT code, with a search for lower electronic states, 2 runs (80 to 85 atoms): 28 to 73 s each on 16 vCPUs (AMD EPYC, Intel Xeon).", "searches for saddles and their ends with a learned potential, and not DFT (85 atoms): 15 s on one shared H100.", "rev-vdW-DF2 force constants of an adsorbate by finite differences in our DFT code (85 atoms): 421 s on 16 vCPUs (AMD EPYC)."]}